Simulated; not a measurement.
{"formula": "C2H7N4NaO2", "space_group": "Pnma", "property": "refractive index and optical absorption", "method": {"name": "r²SCAN+rVV10 by independent particles, moved to HSE06's gap, without excitons, local fields, phonons or spin–orbit coupling", "program": "dft", "known_error": "In our tests on 54 crystals with direct gaps over 1.2 eV, it missed the refractive index measured below the gap by 3% on average, while Abbe numbers were about a quarter too high, and absorption near the edge was often only half the measured."}, "notes": ["Local fields would lower the index and the absorption most for light polarised perpendicular to its chains.", "The onsets share the error of HSE06's gap. In our tests on 19 crystals other than halides to which it gave over 6 eV, HSE06 missed the measured gap, mostly an edge of absorption, by 0.65 eV on average, and was usually too narrow.", "Coordinates of k are in the reciprocal axes of the conventional cell.", "The remaining notes are on the crystal's structure and ground state.", "The gap in r²SCAN+rVV10 is typically 20 to 30% too narrow, by our tests."], "structure": {"cell": {"a": 6.833, "b": 6.748, "c": 12.01}, "sites": [["Na", "4c", 0.1331, 0.25, 0.2241], ["C", "4c", 0.1182, 0.25, 0.518], ["C", "4c", 0.3339, 0.25, 0.5282], ["O", "8d", 0.1263, 0.5098, 0.7796], ["N", "4c", 0.0169, 0.25, 0.4228], ["N", "4c", 0.3163, 0.25, 0.938], ["N", "4c", 0.3284, 0.25, 0.0469], ["N", "4c", 0.4974, 0.25, 0.8946], ["H", "4c", 0.3751, 0.25, 0.6157], ["H", "8d", 0.0777, 0.0789, 0.7212], ["H", "8d", 0.1028, 0.6197, -0.0115], ["H", "8d", 0.1755, 0.0778, 0.8379]], "relaxed_in": "r²SCAN+rVV10", "starting_structure": "a measured one from the Crystallography Open Database"}, "values": {"refractive_index_at_long_wavelengths": 1.62, "electronic_permittivity": 2.61, "refractive_index_at_589_nm": 1.63, "refractive_index_at_589_nm_by_polarisation": {"along a": 1.69, "along b": 1.5, "along c": 1.71}, "birefringence_at_long_wavelengths": 0.193, "birefringence_at_589_nm": 0.207, "abbe_number": 48, "onset_of_direct_absorption_at_1_per_μm_eV": 6.36, "onset_above_band_gap_eV": 0.0, "onset_of_direct_absorption_at_10_per_μm_eV": 6.43, "direct_absorption_at_589_nm_per_μm": 0, "efficiency_of_an_ideal_solar_cell_0.5_μm_thick_by_direct_absorption_percent": 0.0}, "ground_state": {"method": "r²SCAN+rVV10", "program": "dft", "energy_above_hull_meV_per_atom": 155, "magnetic_order": "none"}, "notes_on_the_results": {"notes": ["Every transition is moved up by 1.05 eV, which makes the least direct gap 6.36 eV, as in HSE06. That is also its band gap.", "The transition across r²SCAN+rVV10's least direct gap, at a point near k = (0.33, 0, 0), is weak: its Kane energy 2|p|²/m is 0.34 eV, as a mean over polarisations (0.00 along a, 0.00 along b and 1.0 along c). That is summed over the 2 transitions within about 0.03 eV of the lowest. The first transition at that point whose mean Kane energy is 1 eV or more lies 0.47 eV higher. But absorption is strong just above that gap, so the transition across the least direct gap doesn't describe the edge.", "Some polarisation reaches 1 per μm at 6.36 eV, and at 6.66 eV all of them do, a spread of 0.31 eV. By axis, it is first reached at 6.43 eV along a, 6.66 eV along b and 6.36 eV along c.", "Up to 13 eV, the mean ε₂, smoothed, has peaks of 2.3 at 6.8 eV, 3.6 at 7.7 eV, 1.7 at 8.7 eV and 1.6 at 11.2 eV.", "The remaining notes are on the crystal's structure and ground state.", "Its volume ends 7% smaller than in the measured structure from which it began. The calculation leaves out thermal and zero-point expansion."]}, "run_times": {"this_property": ["HSE06 single point with band energies (64 atoms, 8 k-points, bands at 6 k-points): 39 s on 16 vCPUs (AMD EPYC).", "r²SCAN+rVV10 single point with independent-particle optics, 2 runs (64 atoms, 36 k-points): 25 s (1 k-point for the optics, 99 empty bands) and 7.4 min (143 empty bands) on 16 vCPUs (AMD EPYC).", "Together these used 2.2 vCPU-hours."]}}